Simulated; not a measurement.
{"formula": "YCo3Ga2", "space_group": "P6/mmm", "property": "magnetic moments under pressure", "method": {"name": "r²SCAN, from cells of slightly less and more volume with the shape and atoms relaxed, at 0 K", "program": "dft", "known_error": "In our tests of r²SCAN on three strongly magnetic metals, the net moment's fall with pressure was within 12% of the measured one in two of them, but three times too small in YFe₂, and in 29 crystals whose d ln m/d ln V was 1 or more, another meta-GGA found no magnetic order in half, and typically differed by a factor of two in the rest."}, "notes": ["The remaining notes are on the crystal's structure and ground state.", "A real form can lie above another if it is made at high pressure or temperature. DFT can also misrank two forms, as r²SCAN puts rutile above anatase, and hcp Co above bcc.", "r²SCAN puts the magnetic metals Cr, Fe and Co too low in energy beside many of their compounds, so one that has been made can seem unstable, most of all where that element is among its competing phases.", "r²SCAN can give a metal moments that are too large, or that the real one lacks, and can choose the wrong order."], "structure": {"cell": {"a": 8.781, "c": 3.992}, "sites": [["Y", "1a", 0, 0, 0], ["Y", "2d", "1/3", "2/3", 0.5], ["Co", "3f", 0.5, 0, 0], ["Co", "6l", 0.1856, 0.3712, 0], ["Ga", "6k", 0.3073, 0, 0.5]], "relaxed_in": "r²SCAN", "starting_structure": "a measured one from the Crystallography Open Database"}, "values": {"log_moment_slope_with_log_volume": 1.39, "hydrostatic_bulk_modulus_GPa": 130}, "ground_state": {"method": "r²SCAN", "program": "dft", "energy_above_hull_meV_per_atom": 76, "magnetic_order": "antiferromagnetic"}, "notes_on_the_results": {"notes": ["With 2% less and more volume (steps of 0.02 in ln V), and the shape and atoms relaxed, in the same magnetic order, the pressure changes by +2.73 and −2.48 GPa, which is a bulk modulus of 130 GPa. Each 1% of volume changes a by 0.33% and c by 0.35%.", "The integral of the spin density's size, which is 0.86 μB per atom, changes by −2.83% when squeezed and by +2.74% when stretched, so d ln m/d ln V is 1.39.", "The remaining notes are on the crystal's structure and ground state.", "Another structure of this formula, one built by analogy with a form of TbCo₃Ga₂, in space group P-62m, lies 21 meV per atom below the crystal."]}, "run_times": {"this_property": ["r²SCAN relaxation in a fixed cell, 5 runs (36 atoms, 252 k-points, spin-polarised): from 74 s (1 step) to 4.6 min (3 steps) on 16 vCPUs (AMD EPYC), summing to 15 min."]}}